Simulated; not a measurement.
{"formula": "CsRbBiF6", "space_group": "P-31c", "property": "effective masses", "method": {"name": "r²SCAN without spin–orbit coupling or phonons, as the bare bands' conductivity masses, averaged over each edge's carriers at 300 K", "program": "The DFT code and BoltzTraP2 26.3.1"}, "notes": ["A carrier's mass is the harmonic mean over directions.", "The distance to the next band is the least at one k-point, among the states within 0.1 eV of the edge.", "The masses are averaged over magnetic domains.", "The moments are held in their order, which a real crystal may have lost at 300 K. Another order, even of nearly the same energy, can halve or double a heavy mass.", "Values are capped at 50 mₑ. A heavier mass is only rough, and the interpolation's noise can make it far too light.", "The remaining notes are on the crystal's structure and ground state.", "r²SCAN can choose the wrong magnetic order, or give one to a crystal that really has none."], "caution": "Some of these results are doubtful; see the notes after them.", "values": {"electron_mass_mₑ": 28, "electron_masses_by_direction_mₑ": {"in the ab plane": 31, "along c": 24}, "electron_density_of_states_mass_mₑ": 10, "effective_density_of_conduction_states_at_300_K_per_cm3": 8.4e+20, "distance_to_the_next_conduction_band_of_its_spin_eV": 0.0, "hole_mass_mₑ": "over 50", "hole_masses_by_direction_mₑ": {"in the ab plane": "over 50", "along c": "over 50"}, "hole_density_of_states_mass_mₑ": 21, "effective_density_of_valence_states_at_300_K_per_cm3": 2.4e+21, "distance_to_the_next_valence_band_of_its_spin_eV": 0.0}, "structure": {"cell": {"a": 6.892, "c": 10.724}, "sites": [["Cs", "2b", 0, 0, 0], ["Rb", "2c", "1/3", "2/3", 0.25], ["Bi", "2d", "2/3", "1/3", 0.25], ["F", "12i", 0.0721, 0.4092, 0.6404]], "relaxed_in": "r²SCAN", "starting_structure": "a calculated one from the Alexandria database"}, "ground_state": {"method": "r²SCAN", "program": "dft", "energy_above_hull_meV_per_atom": 74, "magnetic_order": "antiferromagnetic"}, "notes_on_the_results": {"notes": ["Holes: 60 mₑ in the ab plane and 57 along c, with a harmonic mean of 59. Their density-of-states mass, with all bands and valleys, is 20.9 mₑ. At the edge's own wavevector, the next band of its spin lies 0.02 eV lower. Among the states within 0.1 eV of the edge, that vertical distance falls to zero.", "The gap of these bands, 0.67 eV, is well under HSE06's, 1.57, so their edges may be other states than the real ones, or have other shapes.", "The magnetic cell is twice as large as the crystal's primitive cell. That folds the bands, so the next band can be the same one, brought from another wavevector.", "A check of the slopes at some points suggests that the interpolation makes the holes about 7% too light.", "The remaining notes are on the crystal's structure and ground state.", "Each spin is spread over several atoms or lies between them. The spin density's absolute value adds up to 1.11 μB per formula unit, and the moments within atomic spheres, without their signs, to 0.87. The state that counts as parallel spins has a net moment of 1.00 μB per formula unit.", "The ground state's band edges weren't searched for again with spin–orbit coupling, so its gap with that may be too wide.", "Where a spin is spread over several atoms, as here, the gap in r²SCAN was typically about half of HSE06's in our tests.", "By the formula's charges, its Bi has a partly filled s shell, so in the real crystal those ions may split into two valences, and have no moments. In our tests the lowest forms of BaBiO₃, SrBiO₃ and BiO₂ had two Bi sites and no moments."], "on_the_method": {"known_error": "We have no test on magnets or on bands as narrow as its electrons' and holes', whose masses depend strongly on the functional, and whose real carriers often hop as small polarons."}}, "run_times": {"this_property": ["r²SCAN single point with band energies, 4 runs (36 atoms, 72 k-points, spin-polarised): from 1.9 min (bands at 22 k-points) to 5.3 min (bands at 320 k-points) on 16 vCPUs (Intel Xeon), summing to 13 min.", "r²SCAN single point with band energies (36 atoms, 72 k-points, bands at 1 k-point, spin-polarised): 2.8 min on 4 vCPUs (Intel Xeon).", "BoltzTraP2, band interpolation and Boltzmann transport (36 atoms, 8 bands, 75 irreducible k-points): 3 s on 4 vCPUs (AMD EPYC).", "Together these used 3.7 vCPU-hours."]}}